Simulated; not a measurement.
{"subject": "A step of wet etching: the Si–Si bond of Si(SiH₃)F₂–SiH₃, attacked in water by OH⁻, with 4 further water molecules", "context": "The cluster is a free molecule that stands for one site of silicon, with no lattice to hold it. The etchant is met in TMAH, KOH and ammonia baths. Clusters and etchants are crossed systematically, so this needn't be a workable etch, and one step's rate isn't a film's etch rate.", "cluster_smiles": "F[Si:1](F)([SiH3])[SiH3:2]", "etchant_smiles": "[OH-:3]", "numbered_atoms": "1 is the centre, 2 leaves it, and 3 or an atom like it attacks. Protons on N, O, S and halogens are free to move, so the names are of the starting forms.", "total_charge": -1, "method": {"search": "A learned potential (OrbMol-v2), with a correction for the solvent that we fitted to DFT, searched at random for the complexes, intermediates and saddles, with protons passing directly or by way of the other molecules. It kept only paths on which the named etchant breaks the named bond, though a water may bind the centre too, and which leave the cluster's other bonds whole. So an attack by another of the molecules, on another bond or on a capping group may be faster. Most of that search ran on a quicker network that we taught to copy the potential, which then refined the lowest. All structures are closed shells, so no path by way of radicals, or of the solid's own electrons and holes, was searched.", "structures_and_vibrations": "B3LYP-D4 in PySCF, in a C-PCM continuum of water with SMD's radii (but at least 2 Å for metals), then converged the lowest candidates, followed each saddle downhill to both its ends by relaxations in short steps, and gave the vibrations, by differences of its forces. Its basis is def2-SVP on H to F, and def2-TZVP on heavier atoms without the main groups' f functions, with diffuse functions on N, chalcogens and halogens. Every structure, vibration and energy here is from DFT or beyond. ", "energies": "Final energies are single points by PySCF, in the def2-TZVPD basis with density fitting, in SMD's continuum of water at 25 °C, with SMD18's radii for Br and I and at least 2 Å for each metal. Elements past Kr have def2's scalar-relativistic core potentials, and there is no other relativity, no spin–orbit coupling and no counterpoise correction. The second continuum is C-PCM, with 1.2 times the van der Waals radii (1.32 Å for H, and at least 2.4 Å for metals) and no surface tensions. The values in a vacuum are on the same structures. There most ions with two or more negative charges don't bind their last electrons, which only the basis holds in. CCSD(T) is a composite estimate of its basis limit in a vacuum, with ωB97M-V's solvation energy added: Hartree–Fock in quadruple zeta, MP2's correlation extrapolated from triple and quadruple zeta (both by PySCF), and Psi4's DLPNO-CCSD(T) less its local MP2 in triple zeta, with its normal cut-offs, but for a tight one on pairs and looser ones on triples. The bases are jun-cc-pV(n+d)Z for H, B to F and Al to Cl, cc-pwCVnZ for the d block, and aug-cc-pwCVnZ less its highest diffuse shell for the heavier p block, with core potentials from Cu on. The d block's outer cores and the heavier p block's d shells are correlated, and other cores are frozen. On 14 small reactions of ours, the local approximation was 0.014 eV (0.6% of their mean size) from canonical CCSD(T) on average, and at most 0.04 eV (3%), and bound every complex a little too weakly.", "charges_and_bond_orders": "Charges, Wiberg's bond orders (both in intrinsic atomic orbitals) and frontier levels are ωB97M-V's in SMD. Atoms are numbered by their lines in that point's own structure, and angles are in degrees.", "free_energies": "A free energy adds to each method's energy the zero-point and thermal terms of a rigid rotor and harmonic oscillator, with Grimme's free-rotor entropy for soft modes, at 1 mol/L. Each state is the lowest arrangement that was found for it, with no symmetry number or entropy of conformers, so values are for one bond. Changes of conformer and of hydrogen bonds, the moves of protons away from an intermediate's centre or within the reactants' and products' complexes, and a metal's uptake of water are all taken to be fast.", "barriers_and_rates": "The barrier is the largest rise in free energy along the path, from the separate reactants, their complex, or any intermediate that is reached before that rise's top. B3LYP-D4, with estimated thermal terms, judges which minima off the path are so reached. But where such a minimum seemed deep enough to raise the barrier, and its way in lay within about 30 kJ/mol of that top, ωB97M-V at 25 °C settles it for all methods. Every method's barrier is along the path that is lowest by ωB97M-V, which needn't be its own lowest. Rates are Eyring's, with no tunnelling or recrossing. The continuum is that of pure water at 25 °C at every temperature, which is a rough stand-in for a hot or concentrated bath, and its own entropy is counted in the energy. Bringing molecules together costs a gas's entropy here, so a barrier from the separate reactants probably grows too fast with temperature, by roughly 15 kJ/mol in 100 K, and these rates give no reliable activation energy."}, "known_errors": "These calculations missed their check against measurements, in every method. On 31 measured rates of molecules in water, ωB97M-V's barriers are 13 kJ/mol (17%) off on average, which is over a hundredfold in rate. It orders 49 of 53 clearly different pairs of molecules' rates rightly, but its differences are about as far off as the measured ones are large. Against 19 etch rates of Si, Ge and their compounds, each taken as one site's barrier, it's 27 kJ/mol (30%) off, and orders only 16 of 21 clear pairs rightly, so it doesn't predict selectivities. Its 22 activation energies are 30 kJ/mol (51%) too low on average. No molecule tested an oxidation, fluoride's attack on Si, or any bond of Si or Ge but Si–O, and nothing tested HfO₂, ZrO₂, a low-k film or any III–V compound but AlN. For Si–Si and Si–H bonds, ωB97M-V's barriers are 4 kJ/mol (5%) off on average against five etch rates of silicon, in baths with no oxidant. Water's own path also runs in such a bath, so a barrier above water's doesn't mean that this etchant slows the step. In our own tests, three new searches in place of the one, with an earlier and less thorough way of following them up, moved 102 barriers by 4 kJ/mol (6%) on average, 13 of them by over 10, and by at most 26. Converging and vibrating the structures again in a triple-zeta basis on every atom moved 21 smaller cases' barriers by 1.2 kJ/mol (1.4%) on average, and by at most 4. The forces leave out the grid's response. Adding it, on a finer grid, moved 34 structures' free energies by 0.3 kJ/mol on average (0.4% of a typical barrier), and by at most 3.", "separate_reactants": {"about": "The zero of every level is the cluster alone at 1 mol/L, and the etchant together with its waters at 1 mol/L, each in the continuum. The etchant's waters are arranged as in a further search, for forms with fewer hydrogen bonds, whose softer vibrations lower the free energy. ", "cluster": {"centre": "Si2", "centre's_charge": 1.17, "centre's_neighbours": [{"atoms": "Si2–Si5", "group": "SiH₃, which leaves", "length_ang": 2.356, "bond_order": 0.94, "charge": 0.35}, {"atoms": "Si2–F1", "group": "F", "length_ang": 1.63, "bond_order": 0.62, "charge": -0.58, "hydrogen_bonds_accepted": 0, "angle_from_the_leaving_atom": 108}, {"atoms": "Si2–F3", "group": "F", "length_ang": 1.63, "bond_order": 0.62, "charge": -0.58, "hydrogen_bonds_accepted": 0, "angle_from_the_leaving_atom": 108}, {"atoms": "Si2–Si4", "group": "SiH₃", "length_ang": 2.356, "bond_order": 0.94, "charge": 0.35, "angle_from_the_leaving_atom": 120}], "highest_filled_eV": -9.652, "lowest_empty_eV": 0.825}, "etchant_with_its_waters": {"molecules": "OH⁻ + 4 H₂O", "highest_filled_eV": -9.997}}, "mechanism": "associative: the centre takes a new group, and the bond breaks afterwards", "lowest_path_found": [{"point": "the reactants' complex", "molecules": "Si₃H₆F₂ + OH⁻ + 4 H₂O", "free_energy_at_25_C_kJ_per_mol": {"ωB97M-V": 23.5, "PBE0-D3(BJ)": 31.7, "r²SCAN-D4": 26.3, "LC-ωPBE-D3(BJ)": 29.1, "CCSD(T)": 35.9, "ωB97M-V in C-PCM": 15.8}, "energy_without_thermal_terms_by_ωB97M-V_kJ_per_mol": -40.1, "centre": "Si2", "centre's_charge": 1.15, "centre's_neighbours": [{"atoms": "Si2–Si5", "group": "SiH₃, which leaves", "length_ang": 2.34, "bond_order": 0.94, "charge": 0.36}, {"atoms": "Si2–F1", "group": "F", "length_ang": 1.653, "bond_order": 0.58, "charge": -0.61, "hydrogen_bonds_accepted": 0, "angle_from_the_leaving_atom": 105}, {"atoms": "Si2–F3", "group": "F", "length_ang": 1.648, "bond_order": 0.58, "charge": -0.6, "hydrogen_bonds_accepted": 0, "angle_from_the_leaving_atom": 107}, {"atoms": "Si2–Si4", "group": "SiH₃", "length_ang": 2.34, "bond_order": 0.94, "charge": 0.36, "angle_from_the_leaving_atom": 129}], "imaginary_modes_counted_as_real_per_cm": ["14i"]}, {"point": "saddle 1", "what": "Between the two ends of its descents, Si2–O10 forms, H22 moves from O9 to O6 and H25 moves from O10 to O9.", "unstable_mode_per_cm": "834i", "that_mode_mostly_changes": ["O9–H22", "O6–H22"], "free_energy_at_25_C_kJ_per_mol": {"ωB97M-V": 29.2, "PBE0-D3(BJ)": 28.3, "r²SCAN-D4": 24.6, "LC-ωPBE-D3(BJ)": 30.8, "CCSD(T)": 40.0, "ωB97M-V in C-PCM": 26.2}, "energy_without_thermal_terms_by_ωB97M-V_kJ_per_mol": -26.1, "centre": "Si2", "centre's_charge": 1.15, "centre's_neighbours": [{"atoms": "Si2–Si5", "group": "SiH₃, which leaves", "length_ang": 2.348, "bond_order": 0.94, "charge": 0.35}, {"atoms": "Si2–F1", "group": "F", "length_ang": 1.658, "bond_order": 0.57, "charge": -0.61, "hydrogen_bonds_accepted": 0, "angle_from_the_leaving_atom": 103}, {"atoms": "Si2–F3", "group": "F", "length_ang": 1.635, "bond_order": 0.61, "charge": -0.59, "hydrogen_bonds_accepted": 0, "angle_from_the_leaving_atom": 112}, {"atoms": "Si2–Si4", "group": "SiH₃", "length_ang": 2.347, "bond_order": 0.94, "charge": 0.35, "angle_from_the_leaving_atom": 123}, {"atoms": "Si2–O10", "group": "OH₂", "length_ang": 2.509, "bond_order": 0.14, "charge": -0.77, "hydrogen_bonds_accepted": 1, "angle_from_the_leaving_atom": 77}], "other_changing_bonds": [{"atoms": "O6–H22", "length_ang": 1.191, "bond_order": 0.46}, {"atoms": "O9–H22", "length_ang": 1.237, "bond_order": 0.41}, {"atoms": "O9–H25", "length_ang": 1.522, "bond_order": 0.21}, {"atoms": "O10–H25", "length_ang": 1.035, "bond_order": 0.65}]}, {"point": "intermediate 1", "what": "an adduct", "molecules": "Si₃H₇OF₂⁻ + 4 H₂O", "free_energy_at_25_C_kJ_per_mol": {"ωB97M-V": -50.7, "PBE0-D3(BJ)": -43.4, "r²SCAN-D4": -46.3, "LC-ωPBE-D3(BJ)": -45.1, "CCSD(T)": -37.9, "ωB97M-V in C-PCM": -57.9}, "energy_without_thermal_terms_by_ωB97M-V_kJ_per_mol": -129.0, "centre": "Si2", "centre's_charge": 1.19, "centre's_neighbours": [{"atoms": "Si2–Si5", "group": "SiH₃, which leaves", "length_ang": 2.36, "bond_order": 0.9, "charge": 0.28}, {"atoms": "Si2–F1", "group": "F", "length_ang": 1.814, "bond_order": 0.39, "charge": -0.65, "hydrogen_bonds_accepted": 1, "angle_from_the_leaving_atom": 91}, {"atoms": "Si2–F3", "group": "F", "length_ang": 1.751, "bond_order": 0.44, "charge": -0.67, "hydrogen_bonds_accepted": 0, "angle_from_the_leaving_atom": 89}, {"atoms": "Si2–Si4", "group": "SiH₃", "length_ang": 2.357, "bond_order": 0.91, "charge": 0.3, "angle_from_the_leaving_atom": 122}, {"atoms": "Si2–O9", "group": "OH", "length_ang": 1.69, "bond_order": 0.7, "charge": -0.89, "hydrogen_bonds_accepted": 1, "angle_from_the_leaving_atom": 119}]}, {"point": "saddle 2", "what": "Between the two ends of its descents, Si2–Si5 breaks and H20 moves from O8 to Si5.", "unstable_mode_per_cm": "90i", "that_mode_mostly_changes": ["Si2–Si5", "Si5–H20"], "free_energy_at_25_C_kJ_per_mol": {"ωB97M-V": -8.4, "PBE0-D3(BJ)": -1.3, "r²SCAN-D4": -1.3, "LC-ωPBE-D3(BJ)": 13.8, "CCSD(T)": 1.5, "ωB97M-V in C-PCM": -15.7}, "energy_without_thermal_terms_by_ωB97M-V_kJ_per_mol": -77.0, "centre": "Si2", "centre's_charge": 1.58, "centre's_neighbours": [{"atoms": "Si2–Si5", "group": "SiH₃, which leaves", "length_ang": 3.437, "bond_order": 0.14, "charge": -0.27}, {"atoms": "Si2–F1", "group": "F", "length_ang": 1.619, "bond_order": 0.62, "charge": -0.58, "hydrogen_bonds_accepted": 0, "angle_from_the_leaving_atom": 84}, {"atoms": "Si2–F3", "group": "F", "length_ang": 1.634, "bond_order": 0.59, "charge": -0.58, "hydrogen_bonds_accepted": 1, "angle_from_the_leaving_atom": 173}, {"atoms": "Si2–Si4", "group": "SiH₃", "length_ang": 2.326, "bond_order": 0.93, "charge": 0.32, "angle_from_the_leaving_atom": 74}, {"atoms": "Si2–O8", "group": "OH", "length_ang": 1.642, "bond_order": 0.75, "charge": -0.89, "hydrogen_bonds_accepted": 1, "angle_from_the_leaving_atom": 73}], "other_changing_bonds": [{"atoms": "Si5–H20", "length_ang": 2.498, "bond_order": 0.09}]}, {"point": "the products' complex", "molecules": "Si₂H₅O₂F₂⁻ + SiH₄ + 3 H₂O", "free_energy_at_25_C_kJ_per_mol": {"ωB97M-V": -168.2, "PBE0-D3(BJ)": -138.3, "r²SCAN-D4": -155.2, "LC-ωPBE-D3(BJ)": -150.3, "CCSD(T)": -157.2, "ωB97M-V in C-PCM": -171.3}, "energy_without_thermal_terms_by_ωB97M-V_kJ_per_mol": -237.5, "centre": "Si2", "centre's_charge": 1.59, "centre's_neighbours": [{"atoms": "Si2–Si5", "group": "SiH₄, which leaves", "length_ang": 4.538, "bond_order": 0, "charge": 0.57}, {"atoms": "Si2–F1", "group": "F", "length_ang": 1.742, "bond_order": 0.47, "charge": -0.66, "hydrogen_bonds_accepted": 0}, {"atoms": "Si2–F3", "group": "F", "length_ang": 1.753, "bond_order": 0.43, "charge": -0.63, "hydrogen_bonds_accepted": 1}, {"atoms": "Si2–Si4", "group": "SiH₃", "length_ang": 2.35, "bond_order": 0.88, "charge": 0.28}, {"atoms": "Si2–O6", "group": "OH", "length_ang": 1.689, "bond_order": 0.68, "charge": -0.88, "hydrogen_bonds_accepted": 1}, {"atoms": "Si2–O9", "group": "OH", "length_ang": 1.688, "bond_order": 0.68, "charge": -0.88, "hydrogen_bonds_accepted": 1}]}], "barrier": {"at_25_C_kJ_per_mol": {"ωB97M-V": 42.3, "PBE0-D3(BJ)": 42.1, "r²SCAN-D4": 45.0, "LC-ωPBE-D3(BJ)": 58.9, "CCSD(T)": 40.0, "ωB97M-V in C-PCM": 42.2}, "range_over_the_methods_kJ_per_mol": 18.9, "that_range_as_percent_of_ωB97M-V's_barrier": 45, "by_ωB97M-V_it_runs": "from intermediate 1 to saddle 2", "its_parts_by_ωB97M-V_kJ_per_mol": {"energy_in_a_vacuum": 41.0, "the_continuum": 11.0, "zero_point_energy": -6.2, "thermal_enthalpy": 0.2, "minus_T_times_entropy": -3.6}, "the_same_rise_by_the_structures'_B3LYP-D4_kJ_per_mol": 54.8}, "rates": [{"celsius": 25, "barrier_by_ωB97M-V_kJ_per_mol": 42.3, "log10_of_the_rate_per_second_with_1_mol_per_L_of_etchant": {"ωB97M-V": 5.4, "PBE0-D3(BJ)": 5.4, "r²SCAN-D4": 4.9, "LC-ωPBE-D3(BJ)": 2.5, "CCSD(T)": 5.8, "ωB97M-V in C-PCM": 5.4}}, {"celsius": 80, "barrier_by_ωB97M-V_kJ_per_mol": 41.8, "log10_of_the_rate_per_second_with_1_mol_per_L_of_etchant": {"ωB97M-V": 6.7, "PBE0-D3(BJ)": 6.7, "r²SCAN-D4": 6.3, "LC-ωPBE-D3(BJ)": 4.2, "CCSD(T)": 5.4, "ωB97M-V in C-PCM": 6.7}}], "another_path": {"mechanism": "associative: the centre takes a new group, and the bond breaks afterwards", "points": ["the reactants' complex", "saddle 1", "intermediate 1", {"point": "saddle 3", "what": "Between the two ends of its descents, Si2–Si5 breaks.", "unstable_mode_per_cm": "103i", "that_mode_mostly_changes": ["Si2–Si5"], "free_energy_at_25_C_kJ_per_mol": {"ωB97M-V": -8.3, "PBE0-D3(BJ)": -3.5, "r²SCAN-D4": -5.1, "LC-ωPBE-D3(BJ)": 11.0, "CCSD(T)": 4.4, "ωB97M-V in C-PCM": -17.0}, "energy_without_thermal_terms_by_ωB97M-V_kJ_per_mol": -78.9, "centre": "Si2", "centre's_charge": 1.55, "centre's_neighbours": [{"atoms": "Si2–Si5", "group": "SiH₃, which leaves", "length_ang": 3.209, "bond_order": 0.21, "charge": -0.24}, {"atoms": "Si2–F1", "group": "F", "length_ang": 1.649, "bond_order": 0.57, "charge": -0.61, "hydrogen_bonds_accepted": 0, "angle_from_the_leaving_atom": 167}, {"atoms": "Si2–F3", "group": "F", "length_ang": 1.627, "bond_order": 0.6, "charge": -0.58, "hydrogen_bonds_accepted": 0, "angle_from_the_leaving_atom": 72}, {"atoms": "Si2–Si4", "group": "SiH₃", "length_ang": 2.322, "bond_order": 0.93, "charge": 0.31, "angle_from_the_leaving_atom": 76}, {"atoms": "Si2–O9", "group": "OH", "length_ang": 1.636, "bond_order": 0.77, "charge": -0.9, "hydrogen_bonds_accepted": 1, "angle_from_the_leaving_atom": 90}]}, {"point": "intermediate 2", "what": "an intermediate with the bond broken and a new group on the centre", "molecules": "Si₂H₄OF₂ + SiH₃⁻ + 4 H₂O", "free_energy_at_25_C_kJ_per_mol": {"ωB97M-V": -18.1, "PBE0-D3(BJ)": -9.8, "r²SCAN-D4": -15.9, "LC-ωPBE-D3(BJ)": 4.4, "CCSD(T)": -7.0, "ωB97M-V in C-PCM": -29.3}, "energy_without_thermal_terms_by_ωB97M-V_kJ_per_mol": -84.8, "centre": "Si2", "centre's_charge": 1.63, "centre's_neighbours": [{"atoms": "Si2–Si5", "group": "SiH₃, which leaves", "length_ang": 5.36, "bond_order": 0, "charge": -0.29}, {"atoms": "Si2–F1", "group": "F", "length_ang": 1.62, "bond_order": 0.61, "charge": -0.59, "hydrogen_bonds_accepted": 0, "angle_from_the_leaving_atom": 107}, {"atoms": "Si2–F3", "group": "F", "length_ang": 1.63, "bond_order": 0.6, "charge": -0.6, "hydrogen_bonds_accepted": 0, "angle_from_the_leaving_atom": 152}, {"atoms": "Si2–Si4", "group": "SiH₃", "length_ang": 2.333, "bond_order": 0.92, "charge": 0.32, "angle_from_the_leaving_atom": 57}, {"atoms": "Si2–O6", "group": "OH", "length_ang": 1.609, "bond_order": 0.83, "charge": -0.94, "hydrogen_bonds_accepted": 0, "angle_from_the_leaving_atom": 72}]}, {"point": "saddle 4", "what": "Between the two ends of its descents, H17 moves from O6 to O8 and H21 moves from O8 to Si5.", "unstable_mode_per_cm": "431i", "that_mode_mostly_changes": ["O6–H17", "O8–H17"], "free_energy_at_25_C_kJ_per_mol": {"ωB97M-V": -8.1, "PBE0-D3(BJ)": -8.4, "r²SCAN-D4": -14.3, "LC-ωPBE-D3(BJ)": 8.0, "CCSD(T)": 5.0, "ωB97M-V in C-PCM": -16.3}, "energy_without_thermal_terms_by_ωB97M-V_kJ_per_mol": -66.4, "centre": "Si2", "centre's_charge": 1.62, "centre's_neighbours": [{"atoms": "Si2–Si5", "group": "SiH₃, which leaves", "length_ang": 4.236, "bond_order": 0, "charge": -0.25}, {"atoms": "Si2–F1", "group": "F", "length_ang": 1.629, "bond_order": 0.6, "charge": -0.6, "hydrogen_bonds_accepted": 0, "angle_from_the_leaving_atom": 171}, {"atoms": "Si2–F3", "group": "F", "length_ang": 1.627, "bond_order": 0.6, "charge": -0.59, "hydrogen_bonds_accepted": 0, "angle_from_the_leaving_atom": 73}, {"atoms": "Si2–Si4", "group": "SiH₃", "length_ang": 2.341, "bond_order": 0.9, "charge": 0.28, "angle_from_the_leaving_atom": 69}, {"atoms": "Si2–O6", "group": "O", "length_ang": 1.588, "bond_order": 0.92, "charge": -1.01, "hydrogen_bonds_accepted": 2, "angle_from_the_leaving_atom": 80}], "other_changing_bonds": [{"atoms": "Si5–H21", "length_ang": 2.176, "bond_order": 0.26}, {"atoms": "O6–H17", "length_ang": 1.265, "bond_order": 0.36}, {"atoms": "O8–H17", "length_ang": 1.157, "bond_order": 0.47}, {"atoms": "O8–H21", "length_ang": 1.048, "bond_order": 0.63}]}, "the products' complex"], "barrier_at_25_C_kJ_per_mol": {"ωB97M-V": 42.6, "PBE0-D3(BJ)": 39.9, "r²SCAN-D4": 41.1, "LC-ωPBE-D3(BJ)": 56.1, "CCSD(T)": 42.8, "ωB97M-V in C-PCM": 41.6}}, "net_reaction": {"about": "That bond's reaction with the neutral reagent, between separate molecules in the continuum with no explicit water, each at 1 mol/L but for water, which is pure. Against eight measured equilibria, ωB97M-V's net reactions are 28 kJ/mol (109%) too favourable for the four in which HF replaces a borate's OH, and 6 (47%) off on average for the rest.", "smiles": "F[Si](F)([SiH3])[SiH3] + O >> O[Si](F)(F)[SiH3] + [SiH4]", "free_energy_at_25_C_kJ_per_mol": {"ωB97M-V": -133.8, "PBE0-D3(BJ)": -112.8, "r²SCAN-D4": -127.5, "LC-ωPBE-D3(BJ)": -120.1, "CCSD(T)": -129.5, "ωB97M-V in C-PCM": -138.4}, "energy_without_thermal_terms_by_ωB97M-V_kJ_per_mol": -118.2}, "other_saddles_or_held_points": {"about": "These are the structures' own B3LYP-D4 energies, with no thermal terms, above the reactants' complex. None is on the paths above.", "list": [{"between": ["intermediate 1", "an adduct"], "is_a_saddle": true, "energy_kJ_per_mol": 3.4, "changing_bonds_ang": ["O–H 1.23", "O–H 1.07", "O–H 1.42", "O–H 1.20"]}, {"between": ["the reactants' complex", "an adduct"], "is_a_saddle": false, "energy_kJ_per_mol": 17.8, "changing_bonds_ang": ["Si–O 3.77"]}]}, "starts_in_the_search": 7527, "series": ["Si–SiH₃, with F or SiH₃ on the centre, in which what changes is the number of SiH₃ groups on the centre", "Si(SiH₃)–SiH₃, with H or F on the centre, in which what changes is the number of F groups on the centre", "Si(SiH₃)–SiH₃, with OH or F on the centre, in which what changes is the number of F groups on the centre", "MF₂ with two M′H₃ groups, one of which leaves, in which what changes is the elements M and M′", "Si(SiH₃)F₂–SiH₃ with each etchant"], "structures_ang": {"the separate cluster": ["F 0.910 0.989 1.767", "Si 0.670 0.075 0.439", "F 2.112 -0.649 0.212", "Si 0.292 1.518 -1.384", "Si -0.909 -1.588 0.980", "H 1.452 2.432 -1.536", "H -0.944 2.298 -1.127", "H 0.124 0.700 -2.611", "H -2.196 -0.929 1.316", "H -0.420 -2.374 2.141", "H -1.090 -2.474 -0.197"], "the reactants' complex": ["F -0.921 -1.630 3.103", "Si 0.080 -0.790 2.091", "F 1.260 -0.421 3.180", "Si 0.986 -2.380 0.633", "Si -1.055 1.198 1.603", "O 1.719 0.641 0.498", "O -1.979 -1.519 0.267", "O 0.845 0.816 -1.926", "O -1.436 -0.368 -2.130", "O 0.444 3.395 -2.058", "H 2.457 -2.464 0.852", "H 0.740 -2.063 -0.791", "H 0.415 -3.725 0.923", "H -0.396 2.335 2.302", "H -1.097 1.496 0.156", "H -2.454 1.113 2.108", "H 2.642 0.351 0.486", "H -2.872 -1.244 0.524", "H -1.821 -1.100 -0.620", "H 1.481 0.503 -2.585", "H 0.783 3.740 -1.220", "H -0.511 0.080 -2.079", "H -1.355 -1.044 -2.818", "H 0.620 2.396 -2.016", "H 1.425 0.685 -0.484"], "saddle 1": ["F -3.515 0.027 -2.275", "Si -2.430 0.340 -1.061", "F -2.908 1.863 -0.709", "Si -3.034 -1.189 0.615", "Si -0.357 0.284 -2.163", "O 2.869 0.044 1.101", "O 1.671 2.407 0.455", "O 3.590 -1.333 -1.078", "O 0.709 -0.766 1.853", "O -0.815 0.966 0.754", "H -4.226 -1.980 0.205", "H -3.347 -0.477 1.880", "H -1.905 -2.125 0.846", "H -0.516 -0.284 -3.529", "H 0.189 1.659 -2.286", "H 0.601 -0.563 -1.411", "H 3.495 0.009 1.838", "H 2.202 1.605 0.699", "H 0.752 2.071 0.490", "H 2.775 -1.367 -1.601", "H 3.336 -0.823 -0.256", "H 1.831 -0.392 1.490", "H 0.553 -1.639 1.465", "H -1.287 1.420 1.469", "H -0.235 0.241 1.211"], "intermediate 1": ["F -1.147 -1.021 -0.767", "Si 0.550 -0.552 -1.203", "F 2.177 -0.084 -1.655", "Si 0.437 -2.247 -2.837", "Si -0.142 1.664 -1.627", "O -0.737 2.177 2.177", "O 1.802 1.186 1.872", "O -0.593 -1.967 2.311", "O 1.101 -0.955 0.343", "O -2.309 0.011 1.475", "H 1.698 -2.475 -3.601", "H -0.618 -1.941 -3.848", "H 0.059 -3.558 -2.231", "H 0.762 2.662 -0.984", "H -0.082 1.946 -3.094", "H -1.530 1.996 -1.194", "H -0.843 2.944 1.594", "H 0.199 1.882 2.048", "H 2.373 1.769 1.349", "H -0.185 -1.763 3.166", "H -1.278 -1.266 2.177", "H 0.451 -1.361 0.963", "H 1.631 0.404 1.288", "H -1.994 -0.268 0.589", "H -1.779 0.817 1.688"], "saddle 2": ["F 1.851 2.841 -0.766", "Si 0.829 1.602 -0.568", "F -0.550 2.258 -1.149", "Si 0.510 1.075 1.675", "Si 3.641 -0.102 0.431", "O -2.995 0.610 -1.321", "O -1.198 -2.482 0.273", "O 1.104 0.426 -1.680", "O -1.127 -1.274 -2.189", "O -2.962 -0.573 1.168", "H -0.705 1.761 2.199", "H 1.682 1.531 2.459", "H 0.334 -0.389 1.807", "H 3.618 -0.926 1.711", "H 4.774 -0.847 -0.269", "H 4.463 1.069 0.953", "H -2.375 1.355 -1.259", "H -1.112 -2.101 -0.639", "H -3.796 -1.002 1.410", "H 1.893 -0.080 -1.353", "H -0.338 -2.322 0.691", "H -0.308 -0.741 -2.128", "H -1.842 -0.624 -1.984", "H -2.348 -1.313 0.930", "H -3.042 0.246 -0.403"], "the products' complex": ["F -1.757 0.369 -1.698", "Si -0.048 0.394 -1.357", "F 1.669 0.416 -1.006", "Si 0.485 1.195 -3.501", "Si -2.946 -1.238 1.730", "O -0.285 1.449 -0.060", "O 3.362 0.821 1.081", "O 0.682 -1.929 1.630", "O -0.050 -1.259 -1.016", "O 0.864 0.794 2.397", "H 1.204 2.500 -3.416", "H 1.408 0.257 -4.204", "H -0.681 1.407 -4.405", "H -4.412 -0.997 1.749", "H -2.239 0.062 1.700", "H -2.601 -2.030 0.525", "H -1.219 1.666 0.080", "H 3.857 0.000 1.227", "H 2.807 0.642 0.291", "H 0.729 -1.027 2.015", "H 0.454 -1.758 0.691", "H -0.926 -1.661 -1.115", "H -2.564 -1.991 2.950", "H 1.809 0.851 2.139", "H 0.399 1.067 1.573"], "saddle 3": ["F -1.675 -1.412 1.872", "Si -0.164 -1.219 1.244", "F 0.515 -2.499 1.982", "Si 0.494 0.898 1.936", "Si 2.982 -1.164 0.612", "O 0.986 -0.161 -2.037", "O -2.651 1.654 -0.496", "O -3.087 -0.993 -1.095", "O -0.487 -1.531 -0.329", "O -0.353 2.214 -1.876", "H 0.923 1.694 0.764", "H -0.631 1.633 2.597", "H 1.594 0.788 2.924", "H 4.168 -0.464 -0.049", "H 3.556 -1.256 2.016", "H 3.300 -2.582 0.153", "H 1.709 -0.110 -1.379", "H 0.537 0.723 -1.991", "H -2.599 1.713 0.470", "H -2.859 0.705 -0.687", "H -2.173 -1.291 -0.880", "H 0.077 -1.081 -1.028", "H -1.164 2.037 -1.335", "H -3.174 -1.116 -2.052", "H 0.178 2.818 -1.335"], "intermediate 2": ["F -0.540 2.773 -1.409", "Si -0.552 1.341 -2.166", "F -0.578 1.841 -3.716", "Si -2.514 0.140 -1.774", "Si -0.970 -2.453 1.598", "O 0.868 0.597 -2.031", "O 1.623 2.096 1.272", "O 3.390 0.026 1.184", "O -0.683 0.763 0.649", "O 1.567 -1.306 -0.405", "H -2.177 -1.209 -1.261", "H -3.374 0.857 -0.802", "H -3.263 -0.003 -3.052", "H -0.490 -3.134 2.876", "H -2.417 -2.227 2.024", "H -1.208 -3.716 0.776", "H 4.160 0.305 0.666", "H 0.771 1.629 1.080", "H 2.818 0.833 1.253", "H 1.505 2.487 2.151", "H 2.255 -0.902 0.179", "H -1.439 1.142 1.123", "H -0.660 -0.197 0.930", "H 0.826 -1.554 0.208", "H 1.082 -0.128 -1.356"], "saddle 4": ["F -2.077 -1.505 -2.099", "Si -0.921 -1.529 -0.951", "F -0.691 -3.130 -0.772", "Si -1.862 -0.643 1.000", "Si 1.701 -2.031 2.338", "O 0.380 -0.817 -1.519", "O -1.105 2.744 -0.960", "O 2.059 0.106 -0.038", "O -0.036 1.374 -3.064", "O 0.924 2.353 0.812", "H -2.786 0.456 0.607", "H -0.813 -0.091 1.887", "H -2.640 -1.679 1.726", "H 1.457 -1.549 3.765", "H 0.399 -2.808 2.172", "H 2.601 -3.216 2.677", "H 1.267 -0.331 -0.759", "H -1.927 2.303 -0.697", "H -0.798 2.259 -1.768", "H 1.676 0.970 0.305", "H 2.047 -0.560 0.772", "H 0.129 0.524 -2.580", "H -0.643 1.142 -3.784", "H 0.167 2.521 0.191", "H 1.492 3.134 0.739"]}, "run_times": ["search by a learned potential (OrbMol-v2) plus a model of solvation (25 atoms): 809 s on 32 vCPUs (AMD EPYC).", "convergence of saddles, with the descents to their ends, by B3LYP-D4 in C-PCM water, in PySCF, 6 runs (25 atoms): 359 to 765 s each on 8 vCPUs (AMD EPYC, Intel Xeon).", "relaxation of the lowest candidates by B3LYP-D4 in C-PCM water, in PySCF, 4 runs (25 atoms): 303 to 459 s each on 8 vCPUs (AMD EPYC, Intel Xeon).", "vibrations by B3LYP-D4 in C-PCM water, in PySCF, 8 runs (25 atoms): 556 to 1,067 s each on 16 vCPUs (AMD EPYC, Intel Xeon).", "def2-TZVPD single points in PySCF, in four functionals in SMD water, and in ωB97M-V also in C-PCM and a vacuum, 15 runs (3 to 25 atoms): 18 to 988 s each on 4 vCPUs (AMD EPYC).", "search by a learned potential (OrbMol-v2) plus a model of solvation, 2 runs (11 to 14 atoms): 17 to 384 s each on 16 vCPUs (AMD EPYC).", "relaxation of the lowest candidates by B3LYP-D4 in C-PCM water, in PySCF, 5 runs (3 to 14 atoms): 15 to 130 s each on 4 vCPUs (AMD EPYC).", "vibrations by B3LYP-D4 in C-PCM water, in PySCF, 5 runs (3 to 14 atoms): 7 to 258 s each on 4 vCPUs (AMD EPYC, Intel Xeon).", "search by a learned potential (OrbMol-v2) plus a model of solvation, with no result as it stopped with an error: 64 s on 16 vCPUs (AMD EPYC).", "search by a learned potential (OrbMol-v2) plus a model of solvation, 3 runs (3 to 9 atoms): 10 to 184 s each on 4 vCPUs (AMD EPYC)."]}